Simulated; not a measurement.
{"formula": "LaPt", "space_group": "Cmcm", "property": "relaxed structure and ground state", "method": {"name": "PBE", "program": "VASP 6.6.1", "in_general": "The crystal is relaxed with density functional theory in VASP, a plane-wave PAW code, using PBE, a GGA functional, with spin. DFT starts from a learned potential's guess (PET-MAD or PET-OMat) where that lies near the starting structure, and from the starting structure too where the guess goes far. A few collinear magnetic orders are tried wherever a moment survives, and the relaxation keeps the starting symmetry unless such an order lowers it. All this is at 0 K, for perfectly ordered crystals, without zero-point energy, spin–orbit coupling, a Hubbard U or long-range dispersion forces. VASP gives the energies, forces and stresses, and our own optimiser moves the atoms and the cell, with the stress corrected for the finite cutoff."}, "values": {"volume_Å3_per_atom": 25.56, "density_g_per_cm3": 10.85, "formation_energy_eV_per_atom": -1.173, "band_gap_eV": 0.0, "magnetic_order": "none"}, "structure": {"cell": {"a": 4, "b": 11.167, "c": 4.578}, "sites": [["La", "4c", 0, 0.1353, 0.25], ["Pt", "4c", 0, 0.4083, 0.25]], "relaxed_in": "PBE", "starting_structure": "a calculated one from the Materials Project", "before_relaxation": {"space_group": "Cmcm", "cell": {"a": 3.985, "b": 11.166, "c": 4.546}, "sites": [["La", "4c", 0, 0.1356, 0.25], ["Pt", "4c", 0, 0.4088, 0.25]]}}, "notes_on_the_results": {"notes": ["Relaxed LaPt: space group Cmcm, 4 atoms in the primitive cell, 25.56 Å³ per atom, 10.85 g/cm³", "Neighbours: La has 7 Pt (1 at 3.05, 4 at 3.08 and 2 at 3.23 Å) and 8 La (2 at 3.79, 4 at 3.98 and 2 at 4.00 Å). Pt has 7 La (1 at 3.05, 4 at 3.08 and 2 at 3.23 Å) and 2 Pt at 3.07 Å.", "Formation energy: −1.173 eV per atom, from double hcp La (space group P6_3/mmc) and fcc Pt (space group Fm-3m).", "Magnetism: no moments. No lower state came from starting with parallel or opposed spins.", "Band gap (PBE): none, so it is a metal. The density of states at the Fermi level, averaged over about 0.1 eV, is 0.74 per eV per atom."]}, "run_times": {"this_calculation": ["VASP, PBE single point, 9 runs (light settings): from 18 s (4 atoms, 216 k-points) to 2.2 min (8 atoms, 120 k-points, spin-polarised) on 16 vCPUs, summing to 7.2 min.", "The learned potential PET-OMat, finite-difference Hessian to precondition DFT's relaxation, 2 runs (4 atoms): 8 s each on 4 vCPUs (Intel Xeon).", "VASP, PBE relaxation, 2 runs (4 atoms, 4 steps): 82 s (200 k-points) and 3.9 min (1,050 k-points) on 16 vCPUs (AMD EPYC).", "VASP, PBE single point with band energies (4 atoms, 480 k-points, bands at 214 k-points): 1.8 min on 16 vCPUs (AMD EPYC).", "Together these used 3.8 vCPU-hours."]}}